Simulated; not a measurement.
{"formula": "Bi2SbTe3", "space_group": "P-3m1", "property": "band gap", "method": {"name": "HSE06, without phonons or spin–orbit coupling, but for the values that name the coupling", "program": "dft", "known_error": "In our tests HSE06 closed several narrow gaps, of up to 0.3 eV, and an optical one of 0.75 eV. A zero can also be false where the real crystal has a lower symmetry."}, "notes": ["The calculation keeps the crystal's symmetry, so it could miss a gap that needs orbitals or charges to order, or atoms to pair."], "caution": "The crystal's structure or ground state is in some doubt; see the notes after the results.", "values": {"band_gap_eV": 0.0, "band_gap_with_spin_orbit_eV": 0.0}, "structure": {"cell": {"a": 4.38, "c": 24.576}, "sites": [["Bi", "2c", 0, 0, 0.1297], ["Bi", "2d", "1/3", "2/3", 0.4659], ["Sb", "2d", "1/3", "2/3", 0.7086], ["Te", "2c", 0, 0, 0.359], ["Te", "2d", "1/3", "2/3", 0.2132], ["Te", "2d", "1/3", "2/3", 0.9404]], "relaxed_in": "r²SCAN+rVV10", "starting_structure": "a calculated one from the Open Quantum Materials Database"}, "ground_state": {"method": "r²SCAN+rVV10", "program": "dft", "energy_above_hull_meV_per_atom": 56, "band_gap_eV": 0.0, "band_gap_with_spin_orbit_eV": 0.0, "magnetic_order": "none"}, "notes_on_the_results": {"notes": ["The bands touch, cross or nearly do, so any gap is under 0.05 eV.", "The band edges aren't followed once the gap has closed, so how far the bands overlap or have crossed is unknown.", "When HSE06 is made self-consistent with spin–orbit coupling, any gap is still under 0.05 eV.", "The remaining notes are on the crystal's structure and ground state.", "Another structure of this formula, one from OQMD in space group P-3m1 too but with its atoms arranged differently, lies 49 meV per atom below the crystal.", "The ground state's bands, in r²SCAN+rVV10, touch or overlap only slightly, and that functional can close a real gap.", "Spin–orbit coupling takes the ground state's density of states at the Fermi level from 0.02 to 0.07 per eV per atom."]}, "run_times": {"this_property": ["HSE06 single point with band energies (12 atoms, 36 k-points, bands at 7 k-points): 38 s on 16 vCPUs (AMD EPYC).", "HSE06+SOC single point with band energies (12 atoms, 36 k-points, bands at 5 k-points): 4.2 min on 32 vCPUs (AMD EPYC).", "Together these used 2.4 vCPU-hours."]}}